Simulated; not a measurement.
{"formula": "CaCuSn2", "space_group": "Cmcm", "property": "orbital make-up of the electronic states", "method": {"name": "r²SCAN, with Löwdin's projections of the states", "program": "our DFT code", "known_error": "In our tests on 61 crystals, our DFT code and VASP agreed within 0.05 eV on a centre and 1 point on a share nine times in ten, but another choice of orbitals often changes a share by 10 to 60% of itself, and typically moves a centre by 0.1 eV, or by 0.3 for an early metal's d and 0.7 for a metal's p."}, "notes": ["Our DFT code projects the states on free atoms' orbitals, made orthogonal by Löwdin's method, and our own script averages over energy, so counts and shares are approximate.", "A shell's centre is the mean energy of the middle 80% of its filled states, over all its element's atoms, and its marks are the means around their 10% and 90% points. Its count includes its share of the bonds, so a formally empty shell has one too.", "Energies are from the Fermi level, and states are counted down to −12 eV, or −17 for Sn 5s and Sn 5p. A shell may have gaps between its marks, so its centre is a mean and needn't be a level. Weight in a distant band can pull a mark far out, and the centre too.", "Densities of states are of both spins, and are converged to about 5%, except beside narrow peaks and in dips. Those at the Fermi level are averaged over about 0.1 eV, so beside a steep edge they take in its tail.", "The rest of the states lies in shells that aren't named, such as most elements' outer s, or in no orbital, as between the atoms. Most metals' empty p shells aren't projected on, so their neighbours' counts and shares take in part of that weight.", "The empty d shell of Ca is projected on for the shares, and not for the counts.", "The d shell of Ca is wide enough to take in part of the neighbours' states, so its weight at the Fermi level can be too high.", "These states are calculated without spin–orbit coupling, which would split Sn 5p."], "caution": "The crystal's structure or ground state is in some doubt; see the notes after the results.", "structure": {"cell": {"a": 4.303, "b": 11.79, "c": 7.291}, "sites": [["Ca", "4c", 0, 0.0661, 0.25], ["Cu", "4c", 0, 0.7981, 0.25], ["Sn", "8f", 0, 0.3558, 0.045]], "relaxed_in": "r²SCAN", "starting_structure": "a calculated one from the Alexandria database"}, "values": {"filled_shells": {"Cu 3d": {"electrons_per_atom": 9.7, "centre_eV": -3.69, "lower_mark_eV": -4.3, "upper_mark_eV": -2.9}, "Sn 5s": {"electrons_per_atom": 1.6, "centre_eV": -7.49, "lower_mark_eV": -10.0, "upper_mark_eV": -2.3}, "Sn 5p": {"electrons_per_atom": 3.1, "centre_eV": -3.13, "lower_mark_eV": -6.8, "upper_mark_eV": -0.8}}, "states_at_the_fermi_level_per_eV_per_atom": 0.32, "mean_states_per_eV_per_atom_in_ranges_from_the_fermi_level": {"−1.5 to 0 eV": 0.33, "−0.3 to 0 eV": 0.29, "0 to 0.3 eV": 0.36, "0 to 1.5 eV": 0.49}, "shares_at_the_fermi_level_percent": {"Sn 5p": 51, "Ca 3d": 25, "Sn 5s": 7, "Cu 3d": 6, "the rest": 10}, "states_at_the_fermi_level_per_eV_per_atom_of_its_element": {"Ca 3d": 0.31, "Cu 3d": 0.08, "Sn 5s": 0.046, "Sn 5p": 0.33}}, "ground_state": {"method": "r²SCAN", "program": "our DFT code", "energy_above_hull_meV_per_atom": 78, "magnetic_order": "none"}, "notes_on_the_results": {"notes": ["Within 1.5 eV of the Fermi level the density of states, per eV and atom and averaged over about 0.1 eV, is highest (0.63) at +1.40 eV. Within 1.5 eV of the Fermi level it is lowest (0.28) at −0.20 eV.", "The remaining notes are on the crystal's structure and ground state.", "Another structure of this formula, one built by analogy with a form of SrCuSn₂, in space group Cmcm too but with its atoms arranged differently, lies 59 meV per atom below the crystal."]}, "run_times": {"this_property": ["Our DFT code, r²SCAN single point with density of states, 2 runs (8 atoms, 405 k-points, 2,304-point k-mesh for the density of states): 42 s each on 16 vCPUs (Intel Xeon).", "Of these, the runs added for the analysis of the shells (methods run: r²SCAN) used 11 vCPU-minutes.", "Of these, the runs added for the analysis of the Fermi level (methods run: r²SCAN) used 11 vCPU-minutes.", "A calculation may also rest on runs that weren't added for it."]}}